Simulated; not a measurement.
{"formula": "MgZn7Se8", "space_group": "F-43m", "property": "a dopant's or impurity's charge states, levels and formation energy", "of": {"defect": "Ca on Mg's site"}, "series": ["Guests on Mg's site in MgZn7Se8 (F-43m)", "Ca on Mg's site in different crystals"], "results": {"r²SCAN": {"method": {"name": "r²SCAN supercell at one k-point, searched from several starting structures in PBEsol, corrected for its size, and set against HSE06's band edges, with the energies of the states that are stable or nearly so from a larger supercell of 128 atoms", "program": "VASP 6.6.1 for the supercells and the alignment of the band edges, and our DFT code for the host's permittivities, gap in HSE06 and competing phases, with our own scripts for the search, the relaxations and the size correction", "known_error": "As it's run here, against 16 measured levels of s and p elements on a site (12 in Si or Ge), this method was 0.09 eV off on average, or 7% of the gap (34% at worst), where guessing mid-gap is 31% off. That passed our mark. It gave no value for 2 more. The tests of the method as it's run here weren't blind: the calculation, and our rules for which values count, were refined after results on those cases had been seen, though nothing was fitted to them. Formation energies were checked only for 8 interstitial 3d metals in Si, and were 0.43 eV (16%) from measured ones on average, and mostly too low.", "formation_energies": "They are VASP's, all lowered by 0.02 eV, which is our DFT code's difference from it on single points at a charge of 0, each with its own elements. That is because VASP's PAW files here are lighter."}, "values": {"host_band_gap_in_HSE06_eV": 2.5, "stable_charges": [0], "transition_levels": [], "formation_energy_with_fermi_level_at_valence_band_top_eV": {"+2": 1.65, "0": 1.31}, "formation_energy_with_fermi_level_in_mid_gap_eV": 1.31, "growth_for_these_energies": {"favours_the_defect": "most", "chemical_potentials_from_elements_at_0_K_eV": {"Ca": -4.59, "Mg": -2.91}, "in_equilibrium_with": ["the phases into which the crystal would decompose, in its place", "solid MgSe from the Materials Project", "solid CaSe from the Materials Project"]}}, "bader_charges": {"method": "Bader's partition of r²SCAN's density in our DFT code, on VASP's structures and spins, in units of e. They are usually much smaller than formal charges.", "by_the_cell's_charge": {"0": {"guest": 1.48, "atom_that_it_replaces": 1.64, "nearest_neighbours": [{"element": "Se", "count": 4, "mean_charge": -0.99, "in_the_perfect_crystal": -1.04}]}}}, "second_code": {"method": "Our DFT code repeated the stable states in r²SCAN as single points on VASP's structures and spins, with its own PAW files and its own energies of the elements. It then searched each for a lower electronic state, with the spin free and the atoms held. The structures, the band edges, any change in a larger supercell and any hydrogen-like estimate are taken from the first calculation, so those aren't checked.", "formation_energy_from_the_elements_in_mid_gap": {"VASP_eV": -0.35, "dft_eV": -0.37, "difference_as_percent": -5.7}, "search_by_charge": {"0": "It found no state more than 0.05 eV lower."}}}, "HSE06": {"method": {"name": "HSE06 supercell at one k-point, with the atoms relaxed from where r²SCAN left them after a search in PBEsol, and corrected for its size, with r²SCAN's changes of energy in a larger supercell of 128 atoms", "program": "Our DFT code, after the semilocal runs in VASP 6.6.1, with our own scripts for the search, the relaxations and the size correction", "known_error": "As it's run here, against 18 measured levels of s and p elements on a site (13 in Si or Ge), this method was 0.08 eV off on average, or 9% of the gap (36% at worst), and mostly too high, where guessing mid-gap is 32% off. That passed our mark. The tests of the method as it's run here weren't blind: the calculation, and our rules for which values count, were refined after results on those cases had been seen, though nothing was fitted to them."}, "values": {"host_band_gap_eV": 2.5, "stable_charges": [0], "transition_levels": []}}, "DD-RSH-CAM": {"method": {"name": "DD-RSH-CAM supercell at one k-point, with the atoms relaxed from where r²SCAN left them after a search in PBEsol, and corrected for its size, with r²SCAN's changes of energy in a larger supercell of 128 atoms", "program": "Our DFT code, after the semilocal runs in VASP 6.6.1, with our own scripts for the search, the relaxations and the size correction", "known_error": "As it's run here, against 16 measured levels of s and p elements on a site (13 in Si or Ge), this method was 0.10 eV off on average, or 10% of the gap (42% at worst), and mostly too high, where guessing mid-gap is 31% off. That passed our mark. It gave no value for 2 more. The tests of the method as it's run here weren't blind: the calculation, and our rules for which values count, were refined after results on those cases had been seen, though nothing was fitted to them."}, "values": {"host_band_gap_eV": 3.2, "stable_charges": [2, 0], "further_charges_may_be_stable": true, "transition_levels": [{"charges": "+2/0", "above_valence_band_eV": 0.15, "below_conduction_band_eV": 3.05}]}}}, "agreement": "The functionals r²SCAN, HSE06 and DD-RSH-CAM disagree on whether this defect can turn positive (a donor level): in r²SCAN and HSE06 it is stable at a charge of 0; in DD-RSH-CAM at +2 and 0. A level counts here however deep it is, and needn't dope the crystal. Further charges may be stable in DD-RSH-CAM. No level has a value in two of them. These results aren't independent: the hybrids start from r²SCAN's structures and spins, or from each other's, and try no other charge, and r²SCAN takes HSE06's band edges.", "formation_energy_from_the_elements_in_mid_gap": {"about": "The guest comes from its element at 0 K, and any atom that it replaces returns to its own, so no compound limits their chemical potentials. The Fermi level is in the middle of HSE06's gap, and each method has its own lowest charge there. The elements have r²SCAN's structures and magnetic orders in each method, but for weak moments and moves worth under 0.05 eV, and any change that r²SCAN found in a larger supercell is added in each. Unless it's noted otherwise, the r²SCAN and rev-vdW-DF2 values are VASP's, shifted by our DFT code's difference from it on single points in r²SCAN. The HSE06 value comes from the same code and supercells as its levels, with no dispersion forces. The rev-vdW-DF2 value comes from single points in VASP on r²SCAN's structures and spins, at each charge within 0.5 eV of the lowest in r²SCAN. HSE06's and rev-vdW-DF2's formation energies haven't been checked against measurements.", "r²SCAN": {"program": "VASP, shifted towards our DFT code", "charge": 0, "energy_eV": -0.37}, "HSE06": {"program": "our DFT code", "charge": 0, "energy_eV": -0.3, "by_charge_with_fermi_level_at_valence_band_top_eV": {"0": -0.3}}, "rev-vdW-DF2": {"program": "VASP, shifted towards our DFT code", "charge": 0, "energy_eV": -0.26}, "agreement": {"on_the_sign": "they agree", "spread_eV": 0.11, "spread_as_percent_of_the_mean_size": 35}}, "explaining_quantities": {"about": "These are for the first supercell, and the charges that came out stable, except those whose energy is only an estimate. Each functional relaxes from the last one's structure, and stops once it's predicted to gain under 8 meV more (16 in r²SCAN, after its first step), so distances may be a few hundredths of an Å off its own minimum, or still the last one's. One k-point can split bonds that should be equal, by as much as 6% for a soft centre in a narrow gap, and so a splitting of that size doesn't show a real distortion. A guest's move off its site may be false too. Orbitals are Kohn–Sham ones at the supercell's one k-point, which misses the band edges, and count from that functional's own valence-band top with no correction for the cell's charge, so they aren't transition levels. The nearest atoms needn't all be bonded.", "host_band_edges_on_r²SCAN's_structure_with_the_mean_potentials_aligned": {"r²SCAN": {"valence_band_top_eV": 0.0, "conduction_band_bottom_eV": 1.95}, "HSE06": {"valence_band_top_eV": -0.34, "conduction_band_bottom_eV": 2.16}}, "host_static_permittivity_in_r²SCAN_principal_values": [9.2, 9.2, 9.2], "r²SCAN": {"moments_and_shares": "within VASP's atomic spheres", "nearest_atoms_of_the_replaced_atom_Å": {"Se": [2.52, 2.52, 2.52, 2.52]}, "by_charge": {"0": {"nearest_atoms_Å": {"Se": [2.75, 2.75, 2.75, 2.76]}, "guest_off_its_site_Å": 0.03, "largest_move_of_a_host_atom_Å": 0.24, "the_cell's_moment_μB": 0, "highest_filled_orbital": {"eV": -0.12, "percent_on_the_guest": 1}, "lowest_empty_orbital": {"eV": 2.75, "percent_on_the_guest": 0}}}}, "HSE06": {"moments_and_shares": "Hirshfeld's and Voronoi's, in our DFT code", "nearest_atoms_of_the_replaced_atom_Å": {"Se": [2.52, 2.52, 2.52, 2.52]}, "by_charge": {"0": {"nearest_atoms_Å": {"Se": [2.73, 2.73, 2.73, 2.73]}, "guest_off_its_site_Å": 0.02, "largest_move_of_a_host_atom_Å": 0.21, "the_cell's_moment_μB": 0, "highest_filled_orbital": {"eV": -0.15, "percent_on_the_guest": 1}, "lowest_empty_orbital": {"eV": 3.33, "percent_on_the_guest": 1}}}}, "DD-RSH-CAM": {"moments_and_shares": "Hirshfeld's and Voronoi's, in our DFT code", "nearest_atoms_of_the_replaced_atom_Å": {"Se": [2.51, 2.51, 2.51, 2.51]}, "by_charge": {"+2": {"nearest_atoms_Å": {"Se": [2.76, 2.76, 2.82, 3.07, 3.09, 3.19], "Zn": [3.06, 3.07, 3.18]}, "guest_off_its_site_Å": 1.94, "largest_move_of_a_host_atom_Å": 0.91, "the_cell's_moment_μB": 0, "highest_filled_orbital": {"eV": -0.17, "percent_on_the_guest": 1}, "lowest_empty_orbital": {"eV": 3.04, "percent_on_the_guest": 3}}, "0": {"nearest_atoms_Å": {"Se": [2.71, 2.71, 2.71, 2.72]}, "guest_off_its_site_Å": 0.02, "largest_move_of_a_host_atom_Å": 0.21, "the_cell's_moment_μB": 0, "highest_filled_orbital": {"eV": -0.15, "percent_on_the_guest": 1}, "lowest_empty_orbital": {"eV": 4.03, "percent_on_the_guest": 1}}}}}, "structure": {"host": {"relaxed_in": "r²SCAN", "relaxed_by": "our DFT code", "cell": {"a": 11.404}, "sites": [["Mg", "4a", 0, 0, 0], ["Zn", "4b", 0.5, 0.5, 0.5], ["Zn", "24g", 0.0001, 0.25, 0.25], ["Se", "16e", 0.128, 0.128, 0.128], ["Se", "16e", 0.6251, 0.6251, 0.6251]], "starting_structure": "an ordered model of a disordered alloy, made by putting other elements into a structure from the Materials Project or the Crystallography Open Database and relaxing it with the learned potential PET-OMat"}, "defect_in_r²SCAN": {"supercell_vectors_Å": [[0.0, 11.404, 0.0], [-11.404, 0.0, 0.0], [0.0, 0.0, 11.404]], "the_16_nearest_atoms_from_the_guest_by_charge_Å": {"0": [["Se", 1.58, -1.61, -1.57], ["Se", -1.61, 1.58, -1.58], ["Se", 1.58, 1.58, 1.61], ["Se", -1.59, -1.59, 1.59], ["Zn", 2.88, -0.02, -2.88], ["Zn", -0.02, 2.88, -2.88], ["Zn", 2.88, 2.88, 0.02], ["Zn", -2.91, -0.02, -2.87], ["Zn", -0.02, -2.91, -2.87], ["Zn", 2.88, -0.02, 2.91], ["Zn", -2.91, 2.88, 0.02], ["Zn", 2.88, -2.91, 0.02], ["Zn", -0.02, 2.88, 2.91], ["Zn", -2.91, -2.91, 0.02], ["Zn", -0.02, -2.91, 2.91], ["Zn", -2.91, -0.02, 2.91]]}}}, "notes": {"on all the methods": ["Charges from +2 to −2 were calculated, in a supercell of 64 atoms whose images lie 11.4 Å apart. There, at one mean-value k-point, away from Γ, VASP relaxed 33 defect structures with PBEsol, and then, with r²SCAN, the best at each charge that the defect held. A relaxation stops, often at its first step in the second functional, once it is predicted to gain under 4 meV more in the first or 8 meV in the second (16 after its first step), and that gain is counted. One that runs out of steps may have up to 50 meV left. The size correction (after Kumagai and Oba) uses a static permittivity of 9.2. Of the structures in PBEsol, 16 began from random distortions, at charges of +2 and 0, and twelve of these came to no usable end. Where PBEsol left other forms near the best there, the lowest few were relaxed in r²SCAN too. Last, one in PBEsol began from the best structure of a nearby charge. That stage found no clearly lower state that is counted.", "An electron that might trap itself beside it wasn't sought.", "Only the nearest neighbours are listed, so longer bonds may be left out.", "Every value leaves out spin–orbit coupling, which in r²SCAN narrows the host's gap by 0.12 eV (6%).", "The host was relaxed with its symmetry kept. On a coarser k-mesh that both codes took, VASP's gap with the supercell's PAW files differs from our DFT code's in HSE06 by −0.019 eV (−0.7%), and in DD-RSH-CAM by −0.023 eV (−0.7%).", "DD-RSH-CAM's share of exact exchange comes from the electronic permittivity in r²SCAN, and wasn't made self-consistent. Fitted to the screening in the random-phase approximation on r²SCAN's bands, its inverse range is 1.22 Å⁻¹.", "The search can still miss a lower structure. In 91 settled defects of a random sample, twelve further random starting structures at each charge that they held lowered the least energy at some Fermi level by over 0.1 eV in 11, in r²SCAN's first supercell. The median of those falls was 0.4 eV (17% of the gap), and the largest 1.9 eV. Counting unstable charges too, 27 of 424 states fell by over 0.1 eV. This record's values include no such further random structures.", "To scale any error here, 0.1 eV is 4% of this crystal's gap in HSE06. The tests and other runs of ours that the methods' notes cite mostly used earlier builds of the programs."], "on r²SCAN": ["Aligned by the mean electrostatic potential, HSE06's valence-band top lies 0.34 eV below r²SCAN's, and its conduction-band bottom 0.20 eV above r²SCAN's, whose gap is 1.95 eV with the supercell's settings. Unless it is said below, a deep level stays put while those edges move, so its depth changes by that edge's shift.", "With r²SCAN, VASP also relaxed the states that are stable or nearly so in a larger supercell, of 128 atoms whose images lie 16.1 Å apart, and corrected them likewise. That changed their energies by +0.02 eV at 0. The results include those changes, while the structures are the first cell's. Any other charge takes the change of the nearest one that was repeated. Counting from the valence-band top, the first cell alone gave no level in the gap.", "The defect is neutral at every Fermi level, with no level in the gap. No positive state was found to be stable in the gap (though the crossing (+2/0) lies only 0.17 eV inside the valence band).", "At a charge of 0, it has 4 Se at 2.75 Å, where Mg had 4 Se at 2.53 Å.", "At a charge of +2 it or the atoms near it can rearrange, but the best such structure that was found misses being stable by 0.35 eV where it comes nearest: it has 6 Se at 2.77 to 3.21 Å and 3 Zn at 3.04 to 3.14 Å, where Mg had 4 Se at 2.53 Å (of which 1 Se is now 3.77 Å away), and lies 1.9 Å off the site, and 2 Se atoms have moved 0.9 Å off their sites, and two Se have formed a bond of 2.43 Å.", "These energies put the crystal 8 meV per atom above its competing phases of other formulas, which is within the functional's error, so it is taken as level with them, which narrows the chemical potentials' range or fixes them.", "HSE06 often makes so wide a gap too narrow, by a few tenths of an eV or, in the widest, by over 2 eV, so levels may lie further from one edge or both than is given, and one just inside the true gap may be missed. The edges' error also passes into the formation energies of charged states, and of those with a shallow or localised carrier.", "The chemical potentials rest on energies at 0 K in r²SCAN, by our DFT code, of the elements, the host and any competing phases, each relaxed within its symmetry and searched for lower magnetic states in small cells. Those phases were picked from lists of known and predicted crystals by earlier calculations and learned potentials' estimates, so one may have been missed. Unmeasured cells that seem to be only the host with a little of the guest weren't counted.", "The formation energy depends only on the difference between the two chemical potentials, and other pairs may give the same."], "on HSE06": ["Our DFT code then relaxed the perfect cell and two of the defect's structures in HSE06, on the same lattice. The perfect cell's atoms hardly moved. The valence-band top and the gap of 2.50 eV are HSE06's by our DFT code for the crystal's own cell, whose atoms were relaxed likewise, but on a k-mesh and with its symmetry kept. That hardly changed the gap.", "At each structure's end our DFT code searched for a lower electronic state, with the net spin free. The atoms were held in that search, so it can miss a state that is lower only once they have moved. For the states that count it found none more than 0.03 eV lower.", "With r²SCAN, VASP also relaxed the states that are stable or nearly so in a larger supercell, of 128 atoms whose images lie 16.1 Å apart, and corrected them likewise. That changed their energies by +0.02 eV at 0. HSE06 wasn't run in that cell, and its energies at those charges are given the same changes. Any other charge takes the change of the nearest one that was repeated.", "The defect is neutral at every Fermi level, with no level found in the gap. No positive state was found to be stable in the gap (though the crossing (+2/0) lies only 0.13 eV inside the valence band). No negative state was found to be stable in the gap.", "Counting from the valence-band top, the study from r²SCAN's energies, in the same gap, has no level in the gap.", "At a charge of 0, it has 4 Se at 2.73 Å, where Mg had 4 Se at 2.53 Å.", "At a charge of +2 it can rearrange, but the best such structure that was found misses being stable by 0.25 eV where it comes nearest: it has 6 Se at 2.76 to 3.21 Å and 3 Zn at 3.05 to 3.16 Å, where Mg had 4 Se at 2.53 Å (of which 1 Se is now 3.76 Å away), and lies 1.9 Å off the site, and 2 Se atoms have moved 0.9 Å off their sites, and two Se have formed a bond of 2.39 Å.", "The defect's own relaxation in HSE06 gained 0.02 eV at +2 and 0.02 eV at 0.", "HSE06 often makes so wide a gap too narrow, by a few tenths of an eV or, in the widest, by over 2 eV, so levels may lie further from one edge or both than is given, and one just inside the true gap may be missed."], "on DD-RSH-CAM": ["Our DFT code then relaxed the perfect cell and two of the defect's structures in DD-RSH-CAM, on the same lattice. The perfect cell's atoms moved by up to 0.01 Å, which gained 0.02 eV, and the defect's structures were given the same moves beforehand. The valence-band top and the gap of 3.20 eV are DD-RSH-CAM's by our DFT code for the crystal's own cell, whose atoms were relaxed likewise, but on a k-mesh and with its symmetry kept. That hardly changed the gap. DD-RSH-CAM's share of exact exchange falls from 100% at short range to 16% at long range, which is the inverse of the crystal's electronic permittivity, and is half way between at 0.4 Å.", "At each structure's end our DFT code searched for a lower electronic state, with the net spin free. The atoms were held in that search, so it can miss a state that is lower only once they have moved. For the states that count it found none more than 0.03 eV lower.", "With r²SCAN, VASP also relaxed the states that are stable or nearly so in a larger supercell, of 128 atoms whose images lie 16.1 Å apart, and corrected them likewise. That changed their energies by +0.02 eV at 0. DD-RSH-CAM wasn't run in that cell, and its energies at those charges are given the same changes. Any other charge takes the change of the nearest one that was repeated.", "As the Fermi level rises through the gap, the defect's charge goes from +2 to 0. (+2/0) lies 0.15 eV above the valence-band top and 3.05 eV below the conduction-band bottom. It takes more than one electron at once, and there the charge +1 lies at most 0.15 eV higher (which is what a free hole adds to the charge of 0), so the size of any negative U isn't known. No negative state was found to be stable in the gap.", "Counting from the valence-band top, the study from r²SCAN's energies, in HSE06's gap of 2.5 eV, has no level in the gap.", "At a charge of 0, it has 4 Se at 2.72 Å, where Mg had 4 Se at 2.52 Å. At a charge of +2, it has 6 Se at 2.76 to 3.19 Å and 3 Zn at 3.06 to 3.18 Å, where Mg had 4 Se at 2.52 Å (of which 1 Se is now 3.74 Å away), and lies 1.9 Å off the site, and 2 Se atoms have moved 0.9 Å off their sites, and two Se have formed a bond of 2.37 Å.", "The defect's own relaxation in DD-RSH-CAM gained 0.04 eV at +2 and 0.02 eV at 0.", "That near the valence-band top, and at so high a charge, (+2/0) may not lie in the gap at all, given the error of the correction for the cell's size.", "This Ca has no valence electron left to give once the defect's charge is 0, so at +2 the further holes are on the host's atoms."]}, "run_times": ["HSE06 single point, with a search for lower states, in our DFT code (64 atoms): 235 s on 8 vCPUs (AMD EPYC).", "HSE06 relaxation, with a search for lower states, in our DFT code, 3 runs (64 atoms): 91 to 484 s each on 8 vCPUs (AMD EPYC, Intel Xeon).", "HSE06 band edges of the host in our DFT code (16 atoms): 20 s on 16 vCPUs (AMD EPYC).", "HSE06 relaxation of the host's own cell in our DFT code (16 atoms): 105 s on 8 vCPUs (Intel Xeon).", "HSE06 band edges of the host in our DFT code (16 atoms): 64 s on 8 vCPUs (AMD EPYC).", "DD-RSH-CAM single point, with a search for lower states, in our DFT code (64 atoms): 280 s on 8 vCPUs (AMD EPYC).", "DD-RSH-CAM relaxation, with a search for lower states, in our DFT code, 3 runs (64 atoms): 210 to 1,515 s each on 8 vCPUs (AMD EPYC, Intel Xeon).", "DD-RSH-CAM band edges of the host in our DFT code (16 atoms): 48 s on 16 vCPUs (AMD EPYC).", "DD-RSH-CAM relaxation of the host's own cell in our DFT code (16 atoms): 224 s on 8 vCPUs (Intel Xeon).", "DD-RSH-CAM band edges of the host in our DFT code (16 atoms): 260 s on 8 vCPUs (Intel Xeon).", "HSE06 single point of a reference in our DFT code, 2 runs (1 to 2 atoms): 12 to 17 s each on 8 vCPUs (AMD EPYC).", "r²SCAN single point, with a search for lower states, in our DFT code, 2 runs (64 atoms): 57 to 97 s each on 8 vCPUs (AMD EPYC, Intel Xeon).", "r²SCAN single point of a reference in our DFT code, 2 runs (1 to 2 atoms): 3 to 4 s each on 8 vCPUs (AMD EPYC)."]}